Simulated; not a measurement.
{"formula": "CoFeSe2", "space_group": "P-4m2", "property": "band gap and magnetic moments under pressure", "method": {"name": "r²SCAN+rVV10, from cells of slightly less and more volume with the shape and atoms relaxed, at 0 K", "program": "dft", "known_error": "In our tests of r²SCAN on nine mostly stiff crystals without moments, the gap's dE/d ln V was on average 1.0 eV from the measured one and its dE/dP 7 meV per GPa, though a soft crystal's error per GPa can be many times that, and those tests say nothing of a magnet's slopes."}, "notes": ["Its molecules, chains or layers are only weakly bound to one another, so the modulus, and any slope per GPa, is rough.", "The remaining notes are on the crystal's structure and ground state.", "r²SCAN's large moments can open a gap in a chalcogenide or pnictide of Fe, Co or Ni that is really a metal, as FeSe is, though a real gap may also be over twice as wide.", "r²SCAN+rVV10 can choose the wrong magnetic order, or give one to a crystal that really has none."], "caution": "The crystal's structure or ground state is in some doubt; see the notes after the results.", "structure": {"cell": {"a": 3.819, "c": 5.555}, "sites": [["Co", "1a", 0, 0, 0], ["Fe", "1b", 0.5, 0.5, 0], ["Se", "2g", 0, 0.5, 0.2643]], "relaxed_in": "r²SCAN+rVV10", "starting_structure": "a calculated one from the Alexandria database"}, "values": {"gap_slope_with_pressure_meV_per_GPa": -53.3, "gap_slope_with_log_volume_eV": 1.4, "least_direct_gap_slope_with_log_volume_eV": 1.14, "log_moment_slope_with_log_volume": 0.24, "hydrostatic_bulk_modulus_GPa": 26.3}, "ground_state": {"method": "r²SCAN+rVV10", "program": "dft", "energy_above_hull_meV_per_atom": 36, "band_gap_eV": 0.62, "magnetic_order": "antiferromagnetic"}, "notes_on_the_results": {"notes": ["With 2% less and more volume (steps of 0.02 in ln V), and the shape and atoms relaxed, in the same magnetic order, the pressure changes by +0.57 and −0.48 GPa, which is a bulk modulus of 26.3 GPa. Each 1% of volume changes a by 0.15% and c by 0.71%.", "The r²SCAN+rVV10 gap changes by −28 meV when squeezed and by +28 meV when stretched, so dE/d ln V is 1.40 eV and dE/dP is −53.3 meV per GPa.", "The least direct gap changes by −22 meV when squeezed and by +23 meV when stretched, so its dE/d ln V is 1.14 eV and its dE/dP is −43.3 meV per GPa.", "The integral of the spin density's size, which is 1.39 μB per atom, changes by −0.51% when squeezed and by +0.46% when stretched, so d ln m/d ln V is 0.24.", "The remaining notes are on the crystal's structure and ground state.", "Learned potentials relaxed some other structures of this formula and put them higher, and DFT didn't calculate them, so one may still be lower.", "In its magnetic order, a distortion strains the crystal by up to 1.7% and shifts atoms by up to 0.10 Å, which is averaged out in the structure that is given."]}, "run_times": {"this_property": ["r²SCAN+rVV10 relaxation in a fixed cell, 6 runs (16 atoms, 128 k-points, spin-polarised): from 26 s (1 step) to 59 s (5 steps) on 16 vCPUs (AMD EPYC), summing to 4.2 min.", "r²SCAN+rVV10 single point with band energies, 3 runs (16 atoms, 128 k-points, bands at 38 k-points, spin-polarised): 38 to 49 s each on 16 vCPUs (AMD EPYC), summing to 2.2 min.", "Together these used 1.7 vCPU-hours."]}}